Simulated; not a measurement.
{"formula": "Eu11Cd6Sb12", "space_group": "C2/m", "property": "Bader charges", "method": {"name": "r²SCAN+rVV10, with Bader's analysis of the density", "program": "our DFT code", "known_error": "In our tests on over 100 crystals, our DFT code's and VASP's mean charges of an element differed by 0.01 e in the median, and by about 0.3 e at most, in perchlorates, where our DFT code's match a calculation with all the electrons."}, "notes": ["Sites are numbered by element in the order of the structure's list, and are given only where an element's atoms differ by 0.05 e or more.", "A Bader charge is not an oxidation state: in a salt it's usually smaller, and in an alloy it also counts how the atoms share the space.", "Our own script averages the atoms' charges, and gives any maximum of the density on a bond between two like atoms of a non-metal or metalloid to those atoms.", "Electrons between the atoms, as in an electride, count as an atom's unless the density has a maximum there.", "The values leave out spin–orbit coupling.", "The remaining notes are on the crystal's structure and ground state.", "r²SCAN can make the volume of a compound of divalent Eu 5% too small."], "caution": "The crystal's structure or ground state is in some doubt; see the notes after the results.", "values": {"mean_charges_e": {"Eu": 1.31, "Cd": 0.09, "Sb": -1.24}, "charges_of_unlike_sites_e": {"Eu1": 1.33, "Eu2": 1.29, "Eu3": 1.3, "Eu4": 1.34, "Eu5": 1.32, "Eu6": 1.28, "Cd1": 0.02, "Cd2": 0.12, "Cd3": 0.13, "Sb1": -1.14, "Sb2": -1.15, "Sb3": -1.52, "Sb4": -1.23, "Sb5": -1.34, "Sb6": -1.09}, "mean_basin_volumes_Å3": {"Eu": 22.3, "Cd": 23.5, "Sb": 40.7}}, "structure": {"cell": {"a": 32.316, "b": 4.707, "c": 12.264, "beta": 110.3}, "sites": [["Eu", "2a", 0, 0, 0], ["Eu", "4i", 0.0195, 0, 0.6773], ["Eu", "4i", 0.1139, 0, 0.5073], ["Eu", "4i", 0.1252, 0, 0.0127], ["Eu", "4i", 0.1998, 0, 0.3417], ["Eu", "4i", 0.2757, 0, 0.1324], ["Cd", "4i", 0.2213, 0, 0.6629], ["Cd", "4i", 0.3976, 0, 0.2522], ["Cd", "4i", 0.4523, 0, 0.7491], ["Sb", "4i", 0.0906, 0, 0.2317], ["Sb", "4i", 0.1533, 0, 0.7878], ["Sb", "4i", 0.2982, 0, 0.8684], ["Sb", "4i", 0.3094, 0, 0.4766], ["Sb", "4i", 0.453, 0, 0.1125], ["Sb", "4i", 0.4551, 0, 0.4997]], "relaxed_in": "r²SCAN+rVV10", "starting_structure": "a calculated one from the Open Quantum Materials Database"}, "ground_state": {"method": "r²SCAN+rVV10", "program": "our DFT code", "energy_above_hull_meV_per_atom": 0, "magnetic_order": "ferromagnetic", "kind_of_order_is_decided_in_this_method": false}, "notes_on_the_results": {"notes": ["The remaining notes are on the crystal's structure and ground state.", "The magnetic order is undecided, since the lowest states are too close to rank with confidence.", "r²SCAN puts europium's filled 4f states too high, which often closes a gap, and then makes its magnetic order unreliable. In that functional the crystal's electrons nearly fill whole bands, so the real one may well be a semiconductor.", "Spin–orbit coupling takes the ground state's density of states at the Fermi level from 0.16 to 0.49 per eV per atom.", "r²SCAN+rVV10 can choose the wrong magnetic order in a metal."]}, "run_times": {"this_property": ["Our DFT code, r²SCAN+rVV10 single point with Bader charges (29 atoms, 160 k-points, spin-polarised): 14 min on 16 vCPUs (AMD EPYC)."]}}